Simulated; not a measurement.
{"formula": "Np", "space_group": "Pnma", "property": "phonon-limited electrical resistivity", "method": {"name": "Harmonic phonons and their coupling to the electrons by linear response in PBEsol, with spin–orbit coupling, and then the Boltzmann equation, whose result our own script scales to the converged plasma energy", "program": "dft", "known_error": "In our tests on 16 heavy metals it gave 0.6 to 1.3 times the measured resistivities, and typically 0.85 times, but no crystal in those tests has f electrons among its bands. None of those had U or a heavier element."}, "notes": ["The mesh of phonons stands for a supercell 11 Å wide. The electrons' smearing of 0.4 eV, with which the phonons were calculated, can hide a weak charge-density wave. For the sums over the Fermi surface, the phonons and their coupling were interpolated onto a much denser mesh.", "The resistivity that is given without an axis is the inverse of the conductivity's mean over directions, the mean free path is a mean too, and the plasma energy a root mean square.", "In our tests on 19 superconductors, which were without spin–orbit coupling, λ in PBEsol missed the value inferred from experiment by a factor of 1.4 on average.", "It's in PBEsol since we don't run r²SCAN's linear response with spin–orbit coupling.", "The remaining notes are on the crystal's structure and ground state.", "DFT can miss strong correlation in the 5f bands of neptunium, so the real states at the Fermi level may be quite different."], "caution": "Some of these results are doubtful; see the notes after them.", "values": {"resistivity_300K_microohm_cm": 98, "resistivity_by_axis_300K_microohm_cm": {"a": 100, "b": 100, "c": 90}, "resistivity_rise_300K_percent_per_K": 0.35, "resistivity_77K_microohm_cm": 18, "resistivity_of_8nm_wire_along_best_of_three_axes_300K_microohm_cm": 100, "current_weighted_mean_free_path_300K_nm": 1.6, "drude_lifetime_300K_fs": 12, "electronic_thermal_conductivity_by_wiedemann_franz_300K_W_per_m_K": 7.5, "plasma_energy_eV": 2.0, "plasma_energy_by_axis_eV": {"a": 2.0, "b": 2.0, "c": 2.1}, "root_mean_square_fermi_speed_1e6_m_per_s": 0.11, "states_of_both_spins_at_fermi_level_per_eV_per_atom": 2.3, "electron_phonon_coupling_lambda": 0.37, "transport_electron_phonon_coupling": 0.38, "phonon_energy_below_which_half_of_the_transport_coupling_lies_meV": 14, "phonon_energy_below_which_half_of_the_resistivity_at_77K_lies_meV": 12}, "measured": ["The measured resistivity is 122 μΩ cm, at 295 K (quoted by Wikipedia).", "A measured resistivity includes scattering by defects, and in a magnet by spins.", "Measured: resistivity 118 μΩ cm (293 K).", "Measured: resistivity 122 μΩ cm (295 K).", "Measured: resistivity 122 μΩ cm (orthorhombic, 298 K).", "Measured: resistivity 123 μΩ cm (α, value at 300 K minus value at 4 K).", "Measured: resistivity 123 μΩ cm (α, 300 K, value at 4 K subtracted).", "Measured: resistivity 122 μΩ cm (α-Np, 293 K)."], "structure": {"cell": {"a": 6.581, "b": 4.632, "c": 4.769}, "sites": [["Np", "4c", 0.0491, 0.25, 0.2234], ["Np", "4c", 0.319, 0.25, 0.8704]], "relaxed_in": "r²SCAN", "starting_structure": "a measured one from the Crystallography Open Database"}, "ground_state": {"method": "r²SCAN", "program": "dft", "energy_above_hull_meV_per_atom": 0, "magnetic_order": "none"}, "notes_on_the_results": {"notes": ["The values aren't for the structure given, but for the one to which it relaxes again in PBEsol without spin–orbit coupling, where its volume is 3.0% smaller.", "In μΩ cm, the resistivity is 1207 times the transport coupling, λ_tr, over the square of the plasma energy in eV, times 0.97 for how fully 300 K excites the phonons, and times 0.92 for the rest: the current favours the states that scatter least, and the bands change within kT of the Fermi level. The rise with temperature and the value at 77 K are by Ziman's formula, which at 77 K lay 10 to 80% above the full Boltzmann equation in our tests.", "The mean free path is so short that a real crystal's resistivity would begin to saturate, below the value given. The wire is a square one along c, the best of three directions at right angles, whose walls scatter every electron diffusely. Wires in other directions may differ: in our two tests on cubic metals, they gave up to 7% more in NiAl, and about twice as much in ReO₃.", "The mean free path isn't scaled to the converged plasma energy, and its convergence with the mesh for the Fermi surface wasn't checked. With an eighth of the points on the mesh for the Fermi surface, the resistivity comes out within 1%, and the wire's differs by under 1%. The density of states on the mesh for the Fermi surface is 5% above the converged one, so λ is probably about as much too high. The figure that is given for the states at the Fermi level is the converged one, and not the mesh's. The phonons' own mesh wasn't refined. At q = (0.5, 0, 0), q = (0.5, 0, 0.5), q = (0.5, 0.5, 0) and q = (0.5, 0.5, 0.5) in the reciprocal axes of the cell that is given, where a distortion would double the primitive cell, the phonons are merely interpolated, so an instability there could be missed.", "PBEsol treats the f electrons of Np as ordinary band electrons, which is wrong where they are nearly localised. Their repulsion, which is left out, makes them heavier and scatters the carriers, so the real resistivity may be several times higher.", "The remaining notes are on the crystal's structure and ground state.", "Its volume ends 5% smaller than in the measured structure from which it began, which is beyond the usual error."]}, "run_times": {"this_property": ["PBEsol single point, 2 runs (8 atoms): 5 s (72 k-points) and 38 s (640 k-points) on 4 vCPUs (Intel Xeon).", "PBEsol relaxation (8 atoms, 240 k-points, 11 steps): 4.2 min on 4 vCPUs (Intel Xeon).", "PBEsol+SOC DFPT electron–phonon coupling with its ground state, Boltzmann resistivity and Eliashberg equations (8 atoms, 216 k-points, 8-point q-mesh, 4,096-point fine k- and q-mesh): 7.0 h on 60 vCPUs (Intel Xeon).", "Together these used 417 vCPU-hours."]}}